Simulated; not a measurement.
{"formula": "Si3N4", "space_group": "Fd-3m", "property": "the elastic constants, and the bulk, shear and Young's moduli, in HSE06", "method": {"name": "small strains in HSE06, starting from the crystal as relaxed in HSE06", "program": "dft", "run_in": "HSE06", "as_run": ["The DFT code strained the relaxed crystal in HSE06. Its stresses are corrected for a coarse k-mesh by runs of r²SCAN."], "in_general": "The crystal is relaxed in HSE06, with D3 dispersion if its ground state is in HSE06+D3 or has layers, chains or molecules, and strained slightly along each independent direction, in its magnetic order. Each cell's atoms are relaxed on a coarse k-mesh, and r²SCAN's change of stress on a fine one corrects for that, except in magnetic, correlated or nearly gapless insulators. The moduli are Hill's means at 0 K. The DFT code relaxes the crystal and each strained cell's atoms, and gives the stresses. Our own scripts combine them and fit the constants."}, "notes": ["The DFT code strained the relaxed crystal in HSE06. Its stresses are corrected for a coarse k-mesh by runs of r²SCAN."], "values": {"bulk_modulus_in_HSE06_in_GPa": 332, "shear_modulus_in_HSE06_in_GPa": 275, "Young's_modulus_in_HSE06_in_GPa": 646}, "structure": {"origin_choice": 2, "cell": {"a": 7.711}, "sites": [["Si", "8a", 0.125, 0.125, 0.125], ["Si", "16d", 0.5, 0.5, 0.5], ["N", "32e", 0.2575, 0.2575, 0.2575]], "relaxed_in": "HSE06", "starting_structure": "a calculated one from the Open Quantum Materials Database"}, "notes_on_the_results": {"notes": ["Elastic constants in GPa (atoms relaxed under strains of about 1%): C₁₁ = 578, C₁₂ = 209, C₄₄ = 359.", "A polycrystal, by Hill's mean: bulk modulus 332 GPa, shear modulus 275 GPa, Young's modulus 646 GPa, Poisson's ratio 0.18.", "Held at the hybrid's lattice and not its own, and with its atoms relaxed, r²SCAN gives a bulk modulus of 331 GPa and a shear modulus of 278 GPa."]}, "run_times": {"this_calculation": ["r²SCAN relaxation in a fixed cell for the elastic constants (14 atoms, 6×6×6 k-mesh, 3 steps): 10 s on 4 vCPUs (AMD EPYC).", "r²SCAN relaxation in a fixed cell for the elastic constants, 2 runs (14 atoms, 6×6×6 k-mesh): 5 s (3 steps) and 5 s (4 steps) on 16 vCPUs (AMD EPYC).", "HSE06 relaxation in a fixed cell for the elastic constants, 2 runs (14 atoms, 3×3×3 k-mesh, 2 steps): 8 s each on 16 vCPUs (AMD EPYC).", "r²SCAN single point for the elastic constants, 4 runs (14 atoms): from 3 s (3×3×3 k-mesh) to 6 s (6×6×6 k-mesh) on 4 vCPUs (AMD EPYC), summing to 17 s.", "Together these used 8.7 vCPU-minutes."]}}